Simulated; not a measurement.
{"formula": "Cs2NaCuF6", "space_group": "Fm-3m", "property": "magnetic ordering temperature, exchange couplings and magnons", "method": {"name": "r²SCAN fit to collinear orders' energies, with a classical Monte Carlo", "program": "The DFT code and UppASD 6.0.2", "known_error": "Our tests had too few crystals with such spins to give its error."}, "notes": ["These values belong to the calculated collinear order, which may well not be the real one, and another order would have others.", "The couplings are from the energies of collinear orders, with the relaxed crystal held. 10 runs were made, in cells of up to 40 atoms. The k-meshes have 16 to 36 points.", "The Curie–Weiss temperature is much rougher than an ordering temperature, and can have the wrong sign where couplings compete.", "With the same couplings, quantum spins S would have mean-field and Curie–Weiss temperatures (S + 1)/S times as large as these classical ones.", "The remaining notes are on the crystal's structure and ground state.", "r²SCAN can choose the wrong magnetic order, or give one to a crystal that really has none."], "caution": "Some of these results are doubtful; see the notes after them.", "structure": {"cell": {"a": 8.654}, "sites": [["Cs", "8c", 0.25, 0.25, 0.25], ["Na", "4a", 0, 0, 0], ["Cu", "4b", 0.5, 0.5, 0.5], ["F", "24e", 0.2786, 0, 0]], "relaxed_in": "r²SCAN", "starting_structure": "a calculated one from the Alexandria database"}, "values": {"neel_temperature_K": null}, "ground_state": {"method": "r²SCAN", "program": "dft", "energy_above_hull_meV_per_atom": 0, "magnetic_order": "antiferromagnetic"}, "notes_on_the_results": {"notes": ["This fit gave KCuF₃ five times its measured temperature, so with spins on Cu none of the figures below is given as a value.", "They are fitted to E = −Σ J e·e over pairs of unit vectors, so a positive J favours parallel spins. There are 2 couplings, out to 8.7 Å, which take in those of longer bonds. The fit misses the energies by 0.00 meV per spin, where those energies span 2.0 meV per spin. The spins are Cu 2.0 μB, by the orders' net moments.", "The chief couplings in meV, each with the first atom's number of such neighbours and how their spins lie: Cu–Cu −0.25 (12 at 6.12 Å, 67% opposed), −0.01 (6 at 8.65 Å, parallel).", "All of one atom's couplings add up to: Cu +0.91 meV. In such a sum each counts as positive where it favours this order. In the model, parallel spins lie 2.0 meV per spin above this order, with the structure held.", "Cooled in UppASD, the model ends in another collinear order, 0.02 meV per spin below this order. That gain is 5.0% of the cooled state's energy. In that state the Cu–Cu pairs at 6.12 Å that are opposed in this order have a mean cosine of −0.50, and the Cu–Cu pairs at 6.12 Å that are parallel in this order have a mean cosine of 0.00.", "In a classical Monte Carlo (UppASD) the cooled state orders at 1.3 K, against 3.7 K in mean field. That state isn't the collinear order that was calculated. The Curie–Weiss temperature is −12 K for these classical spins.", "The remaining notes are on the crystal's structure and ground state.", "Without a U, the gap in r²SCAN of a compound with moments on an open d shell can be several times too narrow."]}, "run_times": {"this_property": ["r²SCAN single point, 6 runs (spin-polarised): from 12 s (20 atoms, 32 k-points) to 42 s (40 atoms, 16 k-points) on 4 vCPUs (Intel Xeon), summing to 2.2 min.", "r²SCAN single point, 4 runs (40 atoms, spin-polarised): from 9 s (16 k-points) to 13 s (18 k-points) on 16 vCPUs, summing to 43 s.", "UppASD, classical Heisenberg Monte Carlo temperature scan with the model's ground state (2 spins and 18 couplings per cell, supercells of some thousands of spins): 18 s on 16 vCPUs (Intel Xeon).", "Together these used 25 vCPU-minutes."]}}